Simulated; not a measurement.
{"formula": "LaCuPBr", "space_group": "R-3m", "property": "electric field gradients and quadrupole couplings", "method": {"name": "r²SCAN+rVV10", "program": "dft", "known_error": "In our tests on 74 crystals, 83 quadrupole couplings of various elements lay typically 10% from the measured ones, and within 25% four times in five, though small ones can be far off."}, "notes": ["The gradients are for atoms at rest. Vzz is the tensor's principal value of largest size. A coupling is the size of eQVzz/h, for the isotope's tabulated quadrupole moment Q (Stone, IAEA, INDC(NDS)-0833, 2021).", "The remaining notes are on the crystal's structure and ground state.", "r²SCAN+rVV10 puts Cu's and Ag's filled d levels too high, so such a compound's gap is typically 0.6 to 1.1 eV too narrow, and can close."], "values": {"sites": {"La": {"Vzz_1e21_V_per_m2": 0.98, "asymmetry": 0.0, "isotope": "139La", "quadrupole_coupling_size_MHz": 4.88, "highest_NQR_line_MHz": 1.05}, "Cu": {"Vzz_1e21_V_per_m2": 1.11, "asymmetry": 0.0, "Vzz_axis": "along c (towards a neighbouring P)", "isotope": "63Cu", "quadrupole_coupling_size_MHz": 5.89, "highest_NQR_line_MHz": 2.95}, "P": {"Vzz_1e21_V_per_m2": -0.141, "asymmetry": 0.0}, "Br": {"Vzz_1e21_V_per_m2": 0.86, "asymmetry": 0.0, "isotope": "79Br", "quadrupole_coupling_size_MHz": 6.45, "highest_NQR_line_MHz": 3.23}}}, "structure": {"cell": {"a": 4.107, "c": 39.727}, "sites": [["La", "6c", 0, 0, 0.0784], ["Cu", "6c", 0, 0, 0.3113], ["P", "6c", 0, 0, 0.3708], ["Br", "6c", 0, 0, 0.2057]], "relaxed_in": "r²SCAN+rVV10", "starting_structure": "a calculated one from the Alexandria database"}, "ground_state": {"method": "r²SCAN+rVV10", "program": "dft", "energy_above_hull_meV_per_atom": 38, "magnetic_order": "none"}, "notes_on_the_results": {"notes": ["By Löwdin's projections, Cu's d orbitals hold 9.72 electrons, and dxy + dx²−y² − (dxz + dyz)/2 − dz² is +0.03, with z along the axis of Vzz. These counts move charge from anions to cations, so they compare only between sites with like neighbours, and to about 0.03 electron. A positive imbalance makes Vzz more positive, but uneven p orbitals, which aren't counted, often outweigh it."]}, "run_times": {"this_property": ["r²SCAN+rVV10 single point with electric field gradients (8 atoms, 256 k-points): 26 s on 4 vCPUs (Intel Xeon).", "r²SCAN+rVV10 single point (8 atoms, 256 k-points): 23 s on 4 vCPUs (Intel Xeon).", "Together these used 3.3 vCPU-minutes."]}}